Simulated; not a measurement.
{"formula": "Rb4SnSiSe6", "space_group": "P1", "property": "orbital make-up of the electronic states", "method": {"name": "r²SCAN+rVV10, with Löwdin's projections of the states", "program": "our DFT code", "known_error": "In our tests on 61 crystals, our DFT code and VASP agreed within 0.05 eV on a centre and 1 point on a share nine times in ten, but another choice of orbitals often changes a share by 10 to 60% of itself, and typically moves a centre by 0.1 eV, or by 0.3 for an early metal's d and 0.7 for a metal's p."}, "notes": ["Our DFT code projects the states on free atoms' orbitals, made orthogonal by Löwdin's method, and our own script averages over energy, so counts and shares are approximate.", "A shell's centre is the mean energy of the middle 80% of its filled states, over all its element's atoms, and its marks are the means around their 10% and 90% points. Its count includes its share of the bonds, so a formally empty shell has one too.", "Energies are from the valence-band top, and states are counted down to −17 eV. A shell may have gaps between its marks, so its centre is a mean and needn't be a level. Weight in a distant band can pull a mark far out, and the centre too.", "The shares of the highest filled and the lowest empty state are means over any states that are degenerate with them. Those within 0.3 eV can differ, since a flatter band nearby can outweigh that state.", "The rest of the states lies in shells that aren't named, such as most elements' outer s, or in no orbital, as between the atoms. Most metals' empty p shells aren't projected on, so their neighbours' counts and shares take in part of that weight.", "These states are calculated without spin–orbit coupling, which would split Rb 4p, Se 4p and Sn 5p.", "The remaining notes are on the crystal's structure and ground state.", "The gap in r²SCAN+rVV10 is typically 20 to 30% too narrow, by our tests."], "values": {"filled_shells": {"Rb 4p": {"electrons_per_atom": 6.0, "centre_eV": -10.22, "lower_mark_eV": -10.4, "upper_mark_eV": -10.1}, "Sn 5s": {"electrons_per_atom": 1.2, "centre_eV": -7.69, "lower_mark_eV": -13.0, "upper_mark_eV": -5.8}, "Sn 5p": {"electrons_per_atom": 2.1, "centre_eV": null, "lower_mark_eV": null, "upper_mark_eV": -1.9}, "Si 3p": {"electrons_per_atom": 2.3, "centre_eV": null, "lower_mark_eV": null, "upper_mark_eV": -2.2}, "Se 4p": {"electrons_per_atom": 4.8, "centre_eV": -1.38, "lower_mark_eV": -4.3, "upper_mark_eV": -0.2}}, "shares_within_0.3_eV_of_the_valence_band_top_percent": {"Se 4p": 97, "the rest": 3}, "shares_within_0.3_eV_of_the_conduction_band_bottom_percent": {"Se 4p": 50, "Sn 5s": 29, "Si 3p": 3, "Sn 5p": 2, "the rest": 17}, "shares_of_the_highest_filled_state_percent": {"Se 4p": 98, "the rest": 1}, "shares_of_the_lowest_empty_state_percent": {"Se 4p": 42, "Sn 5s": 24, "Si 3p": 2, "Sn 5p": 1, "the rest": 31}}, "structure": {"cell": {"a": 7.11, "b": 7.703, "c": 8.907, "alpha": 73.39, "beta": 70.14, "gamma": 65.38}, "sites": [["Rb", "1a", 0, 0, 0], ["Rb", "1a", 0.1776, 0.3966, 0.2581], ["Rb", "1a", 0.4266, 0.7525, 0.4467], ["Rb", "1a", 0.7414, 0.6563, 0.8164], ["Sn", "1a", 0.7145, 0.1483, 0.4442], ["Si", "1a", 0.4498, 0.2631, 0.8177], ["Se", "1a", 0.257, 0.5683, 0.8531], ["Se", "1a", 0.3382, 0.1781, 0.6342], ["Se", "1a", 0.4657, 0.0328, 0.0365], ["Se", "1a", 0.701, 0.4028, 0.2023], ["Se", "1a", 0.796, 0.2497, 0.6629], ["Se", "1a", 0.9242, 0.8082, 0.4091]], "relaxed_in": "r²SCAN+rVV10", "starting_structure": "a calculated one from the Open Quantum Materials Database"}, "ground_state": {"method": "r²SCAN+rVV10", "program": "our DFT code", "energy_above_hull_meV_per_atom": 5, "magnetic_order": "none"}, "notes_on_the_results": {"notes": ["Part of Sn 5p lies far down, among the s bands, which pull its lower mark down to −12.1 eV, and can pull its centre too, which comes out at −4.69 eV, so neither is given as a value.", "Part of Si 3p lies far down, among the s bands, which pull its lower mark down to −12.2 eV, and can pull its centre too, which comes out at −5.37 eV, so neither is given as a value.", "The highest energy at which Rb 4p holds most of the states is −10.03 eV, and the next band begins 3.40 eV above that."]}, "run_times": {"this_property": ["Our DFT code, r²SCAN+rVV10 single point with density of states (12 atoms, 48 k-points, 504-point k-mesh for the density of states): 96 s on 16 vCPUs (AMD EPYC)."]}}